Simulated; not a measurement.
{"formula": "Rb2Pu3O8(TeO3)2", "space_group": "P-1", "property": "magnetic ground state among collinear orders", "method": {"name": "r²SCAN", "program": "dft", "known_error": "On compounds of Ce, Yb and the actinides in our tests, it told rightly whether a magnet has a net moment or is an antiferromagnet in 29 of 41, and gave moments to 30 of 43 that have no magnetic order."}, "notes": ["The moments are spins alone, and a site's is that within a sphere whose radius is about 0.4 of its atom's shortest bond.", "A label such as Pu1 counts that element's sites, in the structure's order.", "The values with spin–orbit coupling rest on a further run, with no atom moved and the spins started along c. All the others leave it out. A small change in an actinide's spin doesn't show that the coupling matters little.", "A partly filled 5f shell has several states in r²SCAN, and a calculation can end in one that is up to 0.1 eV per atom above the lowest, with another gap and another ranking of the magnetic orders.", "The moments on plutonium are the spins alone, without the orbital moment, which opposes the spin and is usually as large or larger. The real moments on plutonium, and their order, may be quite different, or they may vanish.", "r²SCAN puts the filled 5f levels of plutonium too high and the empty ones too low, so the real gap may be much wider than r²SCAN's, as it was by 1.5 to 2 eV in our tests of three dioxides.", "With spin–orbit coupling a gap in r²SCAN is usually too narrow, so it needn't be nearer the real one than the gap without."], "caution": "Some of these results are doubtful; see the notes after them.", "structure": {"cell": {"a": 6.955, "b": 7.049, "c": 8.322, "alpha": 105.53, "beta": 100.06, "gamma": 100.28}, "sites": [["Rb", "2i", 0.2884, 0.6213, 0.1807], ["Pu", "1a", 0, 0, 0], ["Pu", "2i", 0.399, 0.8201, 0.7779], ["Te", "2i", 0.1432, 0.3101, 0.4625], ["O", "2i", 0.0316, 0.7586, 0.7558], ["O", "2i", 0.0477, 0.2007, 0.9085], ["O", "2i", 0.2004, 0.5916, 0.5023], ["O", "2i", 0.3169, 0.9858, 0.0288], ["O", "2i", 0.3577, 0.261, 0.3647], ["O", "2i", 0.381, 0.0233, 0.6939], ["O", "2i", 0.4055, 0.6072, 0.854]], "relaxed_in": "r²SCAN", "starting_structure": "a guess, made by putting other elements into another crystal's structure, and relaxing or resizing it with learned potentials"}, "values": {"magnetic_order": "ferrimagnetic", "kind_of_order_is_decided_in_this_method": false, "net_moment_μB_per_formula_unit": 2.0, "magnetisation_T": 0.062, "site_moments_μB": {"Pu1": 1.67, "Pu2": [1.65, -1.65], "O2": -0.1, "O6": [0.1, -0.1], "O7": [0.09, -0.09]}, "with_spin_orbit": {"sizes_of_spin_moments_μB": {"Pu": 1.52}, "net_spin_moment_μB_per_formula_unit": 1.88}, "without_it_on_the_same_k_points": {"sizes_of_spin_moments_μB": {"Pu": 1.65}, "net_spin_moment_μB_per_formula_unit": 2.0}}, "ground_state": {"method": "r²SCAN", "program": "dft", "energy_above_hull_meV_per_atom": 21}, "notes_on_the_results": {"notes": ["By their coarse meshes of k-points, the list's energies can be several meV off.", "The magnetic order is undecided, since the runs disagree on how the lowest states rank. One of them has opposed spins and no net moment, and the values are for another. Spins are opposed in all of the Pu2–Pu2 pairs at 3.74 Å and in half of the Pu1–Pu2 pairs at 3.81 Å.", "This is the lowest state found from 19 collinear starts. The list's distances and energies, per Pu, are from rougher runs with fewer k-points, on the structure relaxed from parallel spins. With the two compared states relaxed and with the full k-points, this state lies 6.4 meV per Pu below parallel spins. The order that is lowest in the list has no final run to set against this one, so the pattern of the opposed spins is in doubt. The list leaves out further states, from +3.2 up.", "This order ends lower than in the list, after a relaxation that shifts atoms by up to 0.10 Å."]}}